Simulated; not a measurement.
{"series": "Exchange of hydroxide, oxide or water for C₃H₄O₄, to give Zr(IV) with 1 × malonate, at a net charge of q", "what_changes": "the net charge q, by protons", "about": "These values are gathered from the members' own records, and the series may have further members that aren't given here. A pair of members is compared in the methods that have both. The methods disagree on it if two put it in opposite orders, each by more than any stated margin, and it's otherwise too close to tell if one is within that margin. Signs are counted likewise. A percentage is null where the mean size is within the margin. Agreement between methods doesn't show that they're right.", "quantities": [{"quantity": "log₁₀ K of exchange, with 12 outer waters", "methods_and_checks": ["Single points in def2-TZVPD and SMD water, with any CCSD(T) in a local approximation (DLPNO) and near its basis limit, on B3LYP-D4's structures and vibrations of the lowest forms that a learned potential proposed, at 25 °C. Any CCSD(T) has ωB97M-V's outer waters. All methods share their arrangements, which scatter by about 6 kJ/mol a solute, so small differences between members may be chance. We found too few measured constants of this sort to check it. As a rough guide, this is the check of our binding constants. Against 553 binding constants that were measured, or follow from measured constants, ωB97M-V's values with 12 outer waters were 2.5 powers of ten off on average (50% of their mean size), with a mean error of +1.8."], "members": [{"member": "q = +2", "note": "[Zr(OH)₂(H₂O)₆]²⁺ + C₃H₄O₄ ⇌ [Zr(C₃H₃O₄)(OH)(H₂O)₄]²⁺ + 3 H₂O.", "ωB97M-V": 2.8, "PBE0-D3(BJ)": 7.1, "r²SCAN-D4": 3.6, "CCSD(T)": 3.7}, {"member": "q = 0", "note": "[Zr(OH)₄(H₂O)₂] + C₃H₄O₄ ⇌ [Zr(C₃H₂O₄)(OH)₂(H₂O)₄].", "ωB97M-V": 10.1, "PBE0-D3(BJ)": 7.0, "r²SCAN-D4": 8.3}], "agreement": {"margin": 0.5, "all methods": {"on_each_member's_sign": {"agree": 2, "disagree": 0}, "on_each_pair's_order": {"agree": 0, "disagree": 0, "too_close_to_tell": 1}}, "PBE0-D3(BJ) against ωB97M-V": {"on_each_member's_sign": {"agree": 2, "disagree": 0}, "on_each_pair's_order": {"agree": 0, "disagree": 0, "too_close_to_tell": 1}, "mean_difference": 0.6, "mean_absolute_difference_as_percent_of_the_mean_size": 57.4, "mean_absolute_difference_in_changes_between_members_as_percent_of_their_mean_size": 101.4}, "r²SCAN-D4 against ωB97M-V": {"on_each_member's_sign": {"agree": 2, "disagree": 0}, "on_each_pair's_order": {"agree": 1, "disagree": 0}, "mean_difference": -0.5, "mean_absolute_difference_as_percent_of_the_mean_size": 20.2, "mean_absolute_difference_in_changes_between_members_as_percent_of_their_mean_size": 35.6}}}, {"quantity": "log₁₀ K of exchange, with no outer waters", "methods_and_checks": ["Single points in def2-TZVPD and SMD water, with any CCSD(T) in a local approximation (DLPNO) and near its basis limit, on B3LYP-D4's structures and vibrations of the lowest forms that a learned potential proposed, at 25 °C. Each species' form was chosen by ωB97M-V, allowing for outer waters, and so needn't be its lowest without them, or in another method. We found too few measured constants of this sort to check it. As a rough guide, this is the check of our binding constants. Against 553 binding constants that were measured, or follow from measured constants, ωB97M-V's values with no outer waters were 9.3 powers of ten off on average (185% of their mean size), with a mean error of +9.3."], "members": [{"member": "q = +2", "note": "[Zr(OH)₂(H₂O)₆]²⁺ + C₃H₄O₄ ⇌ [Zr(C₃H₃O₄)(OH)(H₂O)₄]²⁺ + 3 H₂O.", "ωB97M-V": 5.2, "PBE0-D3(BJ)": 6.7, "r²SCAN-D4": 4.6, "LC-ωPBE-D3(BJ)": 7.3, "CCSD(T)": 6.1}, {"member": "q = 0", "note": "[Zr(OH)₄(H₂O)₂] + C₃H₄O₄ ⇌ [Zr(C₃H₂O₄)(OH)₂(H₂O)₃] + H₂O.", "ωB97M-V": 8.9, "PBE0-D3(BJ)": 8.8, "r²SCAN-D4": 9.2, "LC-ωPBE-D3(BJ)": 9.0, "CCSD(T)": 9.1}], "agreement": {"margin": 0.5, "all methods": {"on_each_member's_sign": {"agree": 2, "disagree": 0}, "on_each_pair's_order": {"agree": 1, "disagree": 0}}, "PBE0-D3(BJ) against ωB97M-V": {"on_each_member's_sign": {"agree": 2, "disagree": 0}, "on_each_pair's_order": {"agree": 1, "disagree": 0}, "mean_difference": 0.7, "mean_absolute_difference_as_percent_of_the_mean_size": 11.3, "mean_absolute_difference_in_changes_between_members_as_percent_of_their_mean_size": 43.2}, "r²SCAN-D4 against ωB97M-V": {"on_each_member's_sign": {"agree": 2, "disagree": 0}, "on_each_pair's_order": {"agree": 1, "disagree": 0}, "mean_difference": -0.15, "mean_absolute_difference_as_percent_of_the_mean_size": 6.4, "mean_absolute_difference_in_changes_between_members_as_percent_of_their_mean_size": 24.3}, "LC-ωPBE-D3(BJ) against ωB97M-V": {"on_each_member's_sign": {"agree": 2, "disagree": 0}, "on_each_pair's_order": {"agree": 1, "disagree": 0}, "mean_difference": 1.1, "mean_absolute_difference_as_percent_of_the_mean_size": 15.6, "mean_absolute_difference_in_changes_between_members_as_percent_of_their_mean_size": 54.1}, "CCSD(T) against ωB97M-V": {"on_each_member's_sign": {"agree": 2, "disagree": 0}, "on_each_pair's_order": {"agree": 1, "disagree": 0}, "mean_difference": 0.55, "mean_absolute_difference_as_percent_of_the_mean_size": 7.8, "mean_absolute_difference_in_changes_between_members_as_percent_of_their_mean_size": 18.9}}}, {"quantity": "the product's shortest bond from the centre to that ligand, in Å", "methods_and_checks": ["B3LYP-D4 in C-PCM water, with no outer waters. Each species' form was chosen by ωB97M-V, allowing for outer waters, and so needn't be its lowest without them, or in another method."], "members": [{"member": "q = +2", "note": "In [Zr(C₃H₃O₄)(OH)(H₂O)₄]²⁺.", "B3LYP-D4": 2.094}, {"member": "q = 0", "note": "In [Zr(C₃H₂O₄)(OH)₂(H₂O)₃].", "B3LYP-D4": 2.148}]}]}